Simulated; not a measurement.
{"formula": "Y2WO6", "space_group": "P2_12_12_1", "property": "large polarons", "method": {"name": "r²SCAN, by Fröhlich's model and Feynman's solution of it, from the band masses, the Born charges and the vibrations at Γ", "program": "dft", "known_error": "In our tests on six simple semiconductors and halides, the electrons' coupling lay within 20% of the value that follows from measurements in five (listed by Devreese, arXiv:cond-mat/0004497) and was half of it in CuCl (whose measured phonon we took from memory), and holes, edges of d or f bands and compounds of Pb, Bi or Po weren't tested."}, "notes": ["Spin–orbit coupling is left out. Where an edge is made of the levels of W, other than s levels, it can change that carrier's mass severalfold, and the other values change with the mass.", "Masses are in electron masses, at the polar phonons' energy from each band edge, and α is the Fröhlich coupling. The model leaves out short-range forces, which can trap a carrier whatever its α.", "Here k is in the reciprocal vectors of the cell that is given.", "The remaining notes are on the crystal's structure and ground state.", "A real form can lie above another if it is made at high pressure or temperature. DFT can also misrank two forms, as r²SCAN puts rutile above anatase, and hcp Co above bcc.", "In a wide-gap oxide of Ti, V, Nb, Ta, Mo or W, the gap in r²SCAN is typically 0 to 15% below the measured edge of absorption, by our tests."], "structure": {"cell": {"a": 5.231, "b": 8.58, "c": 20.807}, "sites": [["Y", "4a", 0.0083, 0.2478, 0.3006], ["Y", "4a", 0.0397, 0.7447, 0.932], ["Y", "4a", 0.0426, 0.0859, 0.0652], ["Y", "4a", 0.0886, 0.1041, 0.8347], ["W", "4a", 0.0142, 0.4773, 0.811], ["W", "4a", 0.0674, 0.4812, 0.0569], ["O", "4a", 0.1228, 0.8266, 0.6331], ["O", "4a", 0.1025, 0.8171, 0.4014], ["O", "4a", 0.179, 0.6218, 0.753], ["O", "4a", 0.1786, 0.1092, 0.3804], ["O", "4a", 0.1851, 0.0456, 0.502], ["O", "4a", 0.2074, 0.4517, 0.6212], ["O", "4a", 0.2139, 0.3793, 0.5025], ["O", "4a", 0.2081, 0.1263, 0.6407], ["O", "4a", 0.2262, 0.3181, 0.7784], ["O", "4a", 0.2407, 0.3249, 0.016], ["O", "4a", 0.2279, 0.4455, 0.3711], ["O", "4a", 0.2456, 0.0283, 0.2503]], "relaxed_in": "r²SCAN", "starting_structure": "a measured one from the Crystallography Open Database"}, "values": {"electron_frohlich_coupling": 6.35, "electron_polaron_binding_meV": null, "electron_polaron_mass_m_e": null, "hole_frohlich_coupling": null, "hole_polaron_binding_meV": null, "hole_polaron_mass_m_e": null, "mean_longitudinal_polar_phonon_meV": 60}, "ground_state": {"method": "r²SCAN", "program": "dft", "energy_above_hull_meV_per_atom": 25, "magnetic_order": "none"}, "notes_on_the_results": {"notes": ["ε∞ is 4.28 and ε₀ is 23.6, and 1/ε∞ − 1/ε₀, as a mean over directions, is 0.191. The longitudinal polar modes that screen most lie between 21 and 95 meV. One mean stands for them only roughly.", "Electrons, at Γ: the conductivity mass is 4.3, and α uses ⟨√m⟩² = 4.3, over 2 bands. Summed over the polar modes, α is 6.35, and with a mean phonon of 60 meV the length √(ħ/2mω) is 3.9 Å. The polaron is bound by 428 meV, and its mass is 54. With the band's anisotropy, the coupling adds to the polaron's mass, to first order, as α = 7.54 would in a round band. The bands' mixing, which is left out, would make the polaron heavier. By direction and band, the masses run from about 1.9 to 24 or more, so one mass stands for them only roughly. The polaron's binding and mass count as no value, since so strongly coupled a carrier may well trap itself and hop, which a large polaron's model doesn't describe.", "Holes, at the zone-boundary point k = (0, 0.5, 0.5): by our interpolation, one of their bands is flat, or curves the other way, in some direction, so no mass is given, and the model isn't applied.", "Each band within 0.12 eV of an edge is calculated out to 0.4 Å⁻¹ from it, and interpolated smoothly between the calculated directions. The conductivity mass is from the carriers' mean squared speed in those bands, by Boltzmann's weights. Their kT is set to two fifths of the phonons' energy, so that a parabolic band's current would be carried at that energy.", "For the coupling and the range of masses, a band is taken as a parabola in each direction, which understates α and the polaron's mass where it flattens further out. Where it doesn't reach the phonons' energy, the parabola is fitted where it comes nearest to that, and is rough. In the coupling, a split-off band counts by its Boltzmann factor at 300 K, or is left out if it's over 0.04 eV away and flat in some direction. A polaron's mass is the conductivity mass times the factor that Feynman's whole solution gives for the ellipsoid that best fits its band.", "The remaining notes are on the crystal's structure and ground state.", "The crystal lies 25 meV per atom above another structure of this formula, one from the Materials Project in space group P2/c."]}, "run_times": {"this_property": ["r²SCAN DFPT Γ-point phonons, permittivity and Born charges with their ground state (72 atoms, 12 k-points, further k-points of its own for the field's response): 19 min on 16 vCPUs (AMD EPYC).", "r²SCAN single point with band energies, 2 runs (72 atoms, 12 k-points, bands at 56 k-points): 83 s to 1.8 min each on 16 vCPUs (AMD EPYC).", "r²SCAN single point with band energies (72 atoms, 12 k-points, bands at 169 k-points): 9.8 min on 16 vCPUs (Intel Xeon).", "Together these used 8.5 vCPU-hours."]}}